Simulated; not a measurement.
{"material": "amorphous SiTiO₄ on 4H-SiC", "family": "amorphous insulators on GaN and silicon carbide", "design": {"channel": "4H-SiC", "host": "Si", "guest": "Ti", "share": 0.5, "nitrogen": 0}, "what": "one periodic stack of amorphous SiTiO₄ and 4H-SiC(0001), with two interfaces", "formula": "Ti17C120H24O80Si137", "method": "Quenched from the melt with the learned potential PET-MAD, and partly relaxed in r²SCAN with the channel's inner planes held. The barriers use this stack's line-up, HSE06 edges for the channel, and dielectric-dependent PBE0 edges for the vibrating glass. The channel is two mirrored halves, whose backs are capped with hydrogen and face each other across a gap.", "check_against_measurements": {"summary": "Barriers for holes were compared with 18 photoemission values from three groups, mostly of simple oxides on GaN. A change of insulator within one group's values was 0.63 eV off, against 1.03 eV for predicting no change, but among the metal oxides alone it was hardly better than predicting no change. Barriers for electrons failed the same check (1.6 eV off, no better than no change), and oxynitrides, the interface's own dipole and the other properties are unchecked.", "properties": {"barrier for holes": {"bar": "missed, with an error in a change of 0.63 eV, where 0.5 was allowed and predicting no change gives 1.03", "least_change_taken_as_resolved": "0.65 eV"}}, "failed": {"barrier for electrons": "an error in a change of 1.63 eV, against a bar of 0.50 and 1.60 for predicting no change"}}, "caveats": ["The hybrid's gaps of these glasses can miss those of real films by about 2 eV either way. Silica's is 9.9 eV against a measured 8.9 (Afanas'ev and Stesmans, 2000), and MgO's barriers on GaN are 2.3 eV for holes and 0.1 for electrons, against a measured 1.2 and 2.8 (Supardan and colleagues, 2019)."], "caution": "Some of these results are doubtful; see the notes after them.", "against_photoemission": "This very pair wasn't compared. In the check's SiO₂ on 4H-SiC, the insulator's conduction edge over the channel's valence edge is 0.13 eV above one group's measured value, and the barrier for holes is 0.88 eV above one group's measured value. This design may miss by another amount.", "quench_ps": 13.8, "barriers_ev": {"electrons": 0.438, "holes": 3.005}, "r2scan_gap_at_one_k_point_ev": 1.836, "largest_force_left_ev_angstrom": 0.051, "structure_from_learned_potential": {"lattice_angstrom": [[9.228, 5.328, 0.0], [-9.228, 5.328, 0.0], [0.0, 0.0, 45.006]], "sites_fractional": [["Si", 0.9945, 0.4997, 0.6088], ["Si", 0.1674, 0.8386, 0.6061], ["Si", 0.9948, 0.9988, 0.6118], ["Si", 0.1661, 0.3403, 0.6097], ["Si", 0.3301, 0.6694, 0.6093], ["Si", 0.3352, 0.1715, 0.6086], ["Si", 0.5043, 0.5124, 0.6094], ["Si", 0.6713, 0.8327, 0.6098], ["Si", 0.5022, 0.0057, 0.6086], ["Si", 0.6651, 0.335, 0.6073], ["Si", 0.8352, 0.6668, 0.6072], ["Si", 0.8357, 0.1708, 0.6096], ["C", 0.1631, 0.6669, 0.5949], ["C", 0.3359, 0.005, 0.5938], ["C", 0.1646, 0.1685, 0.5975], ["C", 0.3334, 0.5042, 0.5954], ["C", 0.5013, 0.8357, 0.5967], ["C", 0.4997, 0.34, 0.595], ["C", 0.6708, 0.6699, 0.5937], ["C", 0.8333, 0.003, 0.5959], ["C", 0.669, 0.1693, 0.5945], ["C", 0.8316, 0.4992, 0.5938], ["C", 0.9992, 0.8372, 0.5946], ["C", 0.9996, 0.3369, 0.5948], ["Si", 0.1658, 0.6659, 0.5529], ["Si", 0.3341, 0.0013, 0.5525], ["Si", 0.1658, 0.1666, 0.554], ["Si", 0.3333, 0.5006, 0.5533], ["Si", 0.5004, 0.8337, 0.5537], ["Si", 0.4998, 0.3349, 0.5531], ["Si", 0.6673, 0.6671, 0.5526], ["Si", 0.8334, 0.0004, 0.5536], ["Si", 0.6673, 0.1669, 0.5528], ["Si", 0.8329, 0.4994, 0.5524], ["Si", 0.9993, 0.8346, 0.5528], ["Si", 0.9998, 0.334, 0.553], ["C", 0.1667, 0.5, 0.5391], ["C", 0.3333, 0.8333, 0.5391], ["C", 0.1667, 1.0, 0.5391], ["C", 0.3333, 0.3333, 0.5391], ["C", 0.5, 0.6667, 0.5391], ["C", 0.5, 0.1667, 0.5391], ["C", 0.6667, 0.5, 0.5391], ["C", 0.8333, 0.8333, 0.5391], ["C", 0.6667, 1.0, 0.5391], ["C", 0.8333, 0.3333, 0.5391], ["C", 0.0, 0.6667, 0.5391], ["C", 0.0, 0.1667, 0.5391], ["Si", 0.1667, 0.5, 0.497], ["Si", 0.3333, 0.8333, 0.497], ["Si", 0.1667, 1.0, 0.497], ["Si", 0.3333, 0.3333, 0.497], ["Si", 0.5, 0.6667, 0.497], ["Si", 0.5, 0.1667, 0.497], ["Si", 0.6667, 0.5, 0.497], ["Si", 0.8333, 0.8333, 0.497], ["Si", 0.6667, 1.0, 0.497], ["Si", 0.8333, 0.3333, 0.497], ["Si", 0.0, 0.6667, 0.497], ["Si", 0.0, 0.1667, 0.497], ["C", 0.1667, 0.6667, 0.483], ["C", 0.3333, 0.0, 0.483], ["C", 0.1667, 0.1667, 0.483], ["C", 0.3333, 0.5, 0.483], ["C", 0.5, 0.8333, 0.483], ["C", 0.5, 0.3333, 0.483], ["C", 0.6667, 0.6667, 0.483], ["C", 0.8333, 0.0, 0.483], ["C", 0.6667, 0.1667, 0.483], ["C", 0.8333, 0.5, 0.483], ["C", 0.0, 0.8333, 0.483], ["C", 0.0, 0.3333, 0.483], ["Si", 0.1667, 0.6667, 0.4411], ["Si", 0.3333, 0.0, 0.4411], ["Si", 0.1667, 0.1667, 0.4411], ["Si", 0.3333, 0.5, 0.4411], ["Si", 0.5, 0.8333, 0.4411], ["Si", 0.5, 0.3333, 0.4411], ["Si", 0.6667, 0.6667, 0.4411], ["Si", 0.8333, 0.0, 0.4411], ["Si", 0.6667, 0.1667, 0.4411], ["Si", 0.8333, 0.5, 0.4411], ["Si", 0.0, 0.8333, 0.4411], ["Si", 0.0, 0.3333, 0.4411], ["C", 1.0, 0.5, 0.4272], ["C", 0.1667, 0.8333, 0.4272], ["C", 0.0, 0.0, 0.4272], ["C", 0.1667, 0.3333, 0.4272], ["C", 0.3333, 0.6667, 0.4272], ["C", 0.3333, 0.1667, 0.4272], ["C", 0.5, 0.5, 0.4272], ["C", 0.6667, 0.8333, 0.4272], ["C", 0.5, 1.0, 0.4272], ["C", 0.6667, 0.3333, 0.4272], ["C", 0.8333, 0.6667, 0.4272], ["C", 0.8333, 0.1667, 0.4272], ["Si", 1.0, 0.5, 0.3851], ["Si", 0.1667, 0.8333, 0.3851], ["Si", 0.0, 0.0, 0.3851], ["Si", 0.1667, 0.3333, 0.3851], ["Si", 0.3333, 0.6667, 0.3851], ["Si", 0.3333, 0.1667, 0.3851], ["Si", 0.5, 0.5, 0.3851], ["Si", 0.6667, 0.8333, 0.3851], ["Si", 0.5, 1.0, 0.3851], ["Si", 0.6667, 0.3333, 0.3851], ["Si", 0.8333, 0.6667, 0.3851], ["Si", 0.8333, 0.1667, 0.3851], ["C", 0.1667, 0.6667, 0.3711], ["C", 0.3333, 0.0, 0.3711], ["C", 0.1667, 0.1667, 0.3711], ["C", 0.3333, 0.5, 0.3711], ["C", 0.5, 0.8333, 0.3711], ["C", 0.5, 0.3333, 0.3711], ["C", 0.6667, 0.6667, 0.3711], ["C", 0.8333, 0.0, 0.3711], ["C", 0.6667, 0.1667, 0.3711], ["C", 0.8333, 0.5, 0.3711], ["C", 0.0, 0.8333, 0.3711], ["C", 0.0, 0.3333, 0.3711], ["H", 0.1667, 0.6667, 0.3473], ["H", 0.3333, 0.0, 0.3473], ["H", 0.1667, 0.1667, 0.3473], ["H", 0.3333, 0.5, 0.3473], ["H", 0.5, 0.8333, 0.3473], ["H", 0.5, 0.3333, 0.3473], ["H", 0.6667, 0.6667, 0.3473], ["H", 0.8333, 0.0, 0.3473], ["H", 0.6667, 0.1667, 0.3473], ["H", 0.8333, 0.5, 0.3473], ["H", 0.0, 0.8333, 0.3473], ["H", 0.0, 0.3333, 0.3473], ["Si", 0.0022, 0.5022, 0.0004], ["Si", 0.1657, 0.8335, 0.9992], ["Si", 0.9976, 0.003, 0.0002], ["Si", 0.1657, 0.3339, 0.9994], ["Si", 0.33, 0.6686, 0.0001], ["Si", 0.3372, 0.1788, 0.9977], ["Si", 0.5022, 0.5049, 0.0008], ["Si", 0.6658, 0.8405, 0.9991], ["Si", 0.4983, 0.0026, 0.0008], ["Si", 0.666, 0.3349, 0.0007], ["Si", 0.835, 0.6693, 0.0013], ["Si", 0.8305, 0.1676, 0.0], ["C", 0.166, 0.6693, 0.015], ["C", 0.3318, 0.0057, 0.0119], ["C", 0.1674, 0.1685, 0.0134], ["C", 0.3331, 0.5021, 0.0133], ["C", 0.4981, 0.8347, 0.0141], ["C", 0.5013, 0.3381, 0.0146], ["C", 0.668, 0.6734, 0.0133], ["C", 0.8319, 0.0025, 0.0144], ["C", 0.6658, 0.1689, 0.0146], ["C", 0.8339, 0.5012, 0.0141], ["C", 0.0013, 0.837, 0.0137], ["C", 0.9987, 0.3332, 0.0134], ["Si", 0.1666, 0.6673, 0.0562], ["Si", 0.3328, 0.0013, 0.0551], ["Si", 0.1672, 0.167, 0.0555], ["Si", 0.3331, 0.5002, 0.0556], ["Si", 0.4997, 0.8334, 0.0559], ["Si", 0.4998, 0.3336, 0.0561], ["Si", 0.6668, 0.6683, 0.0558], ["Si", 0.8329, 0.0003, 0.056], ["Si", 0.6667, 0.1671, 0.0562], ["Si", 0.8335, 0.5, 0.056], ["Si", 0.0006, 0.8341, 0.0558], ["Si", 0.9997, 0.333, 0.0557], ["C", 0.1667, 0.5, 0.0698], ["C", 0.3333, 0.8333, 0.0698], ["C", 0.1667, 1.0, 0.0698], ["C", 0.3333, 0.3333, 0.0698], ["C", 0.5, 0.6667, 0.0698], ["C", 0.5, 0.1667, 0.0698], ["C", 0.6667, 0.5, 0.0698], ["C", 0.8333, 0.8333, 0.0698], ["C", 0.6667, 1.0, 0.0698], ["C", 0.8333, 0.3333, 0.0698], ["C", 0.0, 0.6667, 0.0698], ["C", 0.0, 0.1667, 0.0698], ["Si", 0.1667, 0.5, 0.1119], ["Si", 0.3333, 0.8333, 0.1119], ["Si", 0.1667, 1.0, 0.1119], ["Si", 0.3333, 0.3333, 0.1119], ["Si", 0.5, 0.6667, 0.1119], ["Si", 0.5, 0.1667, 0.1119], ["Si", 0.6667, 0.5, 0.1119], ["Si", 0.8333, 0.8333, 0.1119], ["Si", 0.6667, 1.0, 0.1119], ["Si", 0.8333, 0.3333, 0.1119], ["Si", 0.0, 0.6667, 0.1119], ["Si", 0.0, 0.1667, 0.1119], ["C", 0.1667, 0.6667, 0.1259], ["C", 0.3333, 0.0, 0.1259], ["C", 0.1667, 0.1667, 0.1259], ["C", 0.3333, 0.5, 0.1259], ["C", 0.5, 0.8333, 0.1259], ["C", 0.5, 0.3333, 0.1259], ["C", 0.6667, 0.6667, 0.1259], ["C", 0.8333, 0.0, 0.1259], ["C", 0.6667, 0.1667, 0.1259], ["C", 0.8333, 0.5, 0.1259], ["C", 0.0, 0.8333, 0.1259], ["C", 0.0, 0.3333, 0.1259], ["Si", 0.1667, 0.6667, 0.1678], ["Si", 0.3333, 0.0, 0.1678], ["Si", 0.1667, 0.1667, 0.1678], ["Si", 0.3333, 0.5, 0.1678], ["Si", 0.5, 0.8333, 0.1678], ["Si", 0.5, 0.3333, 0.1678], ["Si", 0.6667, 0.6667, 0.1678], ["Si", 0.8333, 0.0, 0.1678], ["Si", 0.6667, 0.1667, 0.1678], ["Si", 0.8333, 0.5, 0.1678], ["Si", 0.0, 0.8333, 0.1678], ["Si", 0.0, 0.3333, 0.1678], ["C", 1.0, 0.5, 0.1817], ["C", 0.1667, 0.8333, 0.1817], ["C", 0.0, 0.0, 0.1817], ["C", 0.1667, 0.3333, 0.1817], ["C", 0.3333, 0.6667, 0.1817], ["C", 0.3333, 0.1667, 0.1817], ["C", 0.5, 0.5, 0.1817], ["C", 0.6667, 0.8333, 0.1817], ["C", 0.5, 1.0, 0.1817], ["C", 0.6667, 0.3333, 0.1817], ["C", 0.8333, 0.6667, 0.1817], ["C", 0.8333, 0.1667, 0.1817], ["Si", 1.0, 0.5, 0.2238], ["Si", 0.1667, 0.8333, 0.2238], ["Si", 0.0, 0.0, 0.2238], ["Si", 0.1667, 0.3333, 0.2238], ["Si", 0.3333, 0.6667, 0.2238], ["Si", 0.3333, 0.1667, 0.2238], ["Si", 0.5, 0.5, 0.2238], ["Si", 0.6667, 0.8333, 0.2238], ["Si", 0.5, 1.0, 0.2238], ["Si", 0.6667, 0.3333, 0.2238], ["Si", 0.8333, 0.6667, 0.2238], ["Si", 0.8333, 0.1667, 0.2238], ["C", 0.1667, 0.6667, 0.2378], ["C", 0.3333, 0.0, 0.2378], ["C", 0.1667, 0.1667, 0.2378], ["C", 0.3333, 0.5, 0.2378], ["C", 0.5, 0.8333, 0.2378], ["C", 0.5, 0.3333, 0.2378], ["C", 0.6667, 0.6667, 0.2378], ["C", 0.8333, 0.0, 0.2378], ["C", 0.6667, 0.1667, 0.2378], ["C", 0.8333, 0.5, 0.2378], ["C", 0.0, 0.8333, 0.2378], ["C", 0.0, 0.3333, 0.2378], ["H", 0.1667, 0.6667, 0.2616], ["H", 0.3333, 0.0, 0.2616], ["H", 0.1667, 0.1667, 0.2616], ["H", 0.3333, 0.5, 0.2616], ["H", 0.5, 0.8333, 0.2616], ["H", 0.5, 0.3333, 0.2616], ["H", 0.6667, 0.6667, 0.2616], ["H", 0.8333, 0.0, 0.2616], ["H", 0.6667, 0.1667, 0.2616], ["H", 0.8333, 0.5, 0.2616], ["H", 0.0, 0.8333, 0.2616], ["H", 0.0, 0.3333, 0.2616], ["O", 0.1736, 0.1242, 0.7826], ["Ti", 0.0322, 0.6552, 0.7855], ["Si", 0.3584, 0.7198, 0.6793], ["O", 0.9701, 0.6177, 0.9168], ["Ti", 0.2948, 0.3372, 0.7661], ["O", 0.7533, 0.07, 0.8506], ["O", 0.6558, 0.3333, 0.9643], ["O", 0.776, 0.4932, 0.6918], ["O", 0.5229, 0.6055, 0.8644], ["O", 0.2882, 0.0553, 0.8289], ["O", 0.6431, 0.0261, 0.9148], ["O", 0.7348, 0.0237, 0.7788], ["O", 0.9658, 0.795, 0.7854], ["O", 0.7087, 0.5232, 0.9168], ["O", 0.3617, 0.1757, 0.645], ["O", 0.2163, 0.8539, 0.7813], ["Ti", 0.3587, 0.4397, 0.8763], ["O", 0.9586, 0.3824, 0.7039], ["Ti", 0.5507, 0.3911, 0.9413], ["O", 0.3192, 0.3006, 0.8507], ["O", 0.9831, 0.0029, 0.9643], ["O", 0.4885, 0.1808, 0.6933], ["O", 0.3383, 0.7535, 0.7459], ["Ti", 0.2442, 0.2819, 0.9313], ["Si", 0.1376, 0.4453, 0.8176], ["O", 0.7781, 0.7459, 0.6911], ["O", 0.3129, 0.668, 0.964], ["Si", 0.3414, 0.8997, 0.7563], ["Si", 0.1692, 0.8417, 0.6767], ["O", 0.0424, 0.1736, 0.6913], ["O", 0.963, 0.331, 0.818], ["Si", 0.3854, 0.9834, 0.8389], ["O", 0.004, 0.5697, 0.8609], ["O", 0.7861, 0.9902, 0.7081], ["Ti", 0.1967, 0.1608, 0.8256], ["O", 0.8897, 0.0464, 0.8934], ["Si", 0.6084, 0.0552, 0.7897], ["O", 0.777, 0.8351, 0.8511], ["Ti", 0.1931, 0.6493, 0.8676], ["O", 0.7597, 0.3175, 0.8836], ["Si", 0.7077, 0.5818, 0.7086], ["O", 0.0157, 0.0796, 0.8405], ["O", 0.4634, 0.3786, 0.7784], ["O", 0.513, 0.0045, 0.9646], ["Ti", 0.7884, 0.9478, 0.7466], ["O", 0.3576, 0.2201, 0.9616], ["Ti", 0.3095, 0.1267, 0.7085], ["O", 0.494, 0.079, 0.8655], ["Ti", 0.0971, 0.945, 0.7652], ["O", 0.9695, 0.4905, 0.6462], ["O", 0.6585, 0.7677, 0.7528], ["Ti", 0.9645, 0.9917, 0.9237], ["O", 0.9755, 0.9831, 0.6478], ["O", 0.8667, 0.5025, 0.7998], ["O", 0.5155, 0.5084, 0.9641], ["O", 0.2678, 0.5807, 0.7012], ["Si", 0.2972, 0.5905, 0.7367], ["O", 0.6871, 0.8164, 0.645], ["O", 0.1604, 0.814, 0.9627], ["O", 0.1548, 0.589, 0.8013], ["Ti", 0.8385, 0.5105, 0.8816], ["Si", 0.9914, 0.4317, 0.738], ["O", 0.0162, 0.5075, 0.9644], ["Si", 0.9004, 0.5717, 0.6669], ["O", 0.5067, 0.0344, 0.6448], ["O", 0.1731, 0.8496, 0.6416], ["O", 0.1494, 0.9768, 0.6884], ["O", 0.3147, 0.8431, 0.6879], ["Si", 0.6055, 0.6812, 0.6709], ["O", 0.8043, 0.1479, 0.9636], ["Ti", 0.1595, 0.6602, 0.943], ["O", 0.837, 0.6687, 0.9654], ["Si", 0.6718, 0.6636, 0.8451], ["O", 0.4257, 0.3573, 0.9091], ["O", 0.2161, 0.3928, 0.9043], ["O", 0.5168, 0.5491, 0.6445], ["O", 0.7498, 0.5744, 0.8565], ["O", 0.2102, 0.3563, 0.8028], ["Si", 0.8559, 0.6596, 0.9308], ["O", 0.682, 0.2193, 0.8026], ["O", 0.8748, 0.3182, 0.7613], ["O", 0.2848, 0.2524, 0.7284], ["Si", 0.5092, 0.1793, 0.658], ["O", 0.506, 0.0268, 0.7604], ["Si", 0.6552, 0.0104, 0.9498], ["O", 0.4852, 0.96, 0.8142], ["O", 0.0186, 0.5933, 0.7471], ["O", 0.0325, 0.6922, 0.6868], ["O", 0.2233, 0.5023, 0.8498], ["O", 0.7148, 0.5619, 0.744], ["Ti", 0.0025, 0.2964, 0.672], ["O", 0.2753, 0.8223, 0.8504], ["O", 0.8528, 0.1865, 0.6461], ["O", 0.1659, 0.3259, 0.9635], ["Ti", 0.5975, 0.5883, 0.7705], ["O", 0.639, 0.6381, 0.8094], ["O", 0.4052, 0.5453, 0.7532], ["Ti", 0.936, 0.9766, 0.6892], ["O", 0.5498, 0.5406, 0.6965], ["O", 0.8454, 0.6486, 0.643], ["Si", 0.8603, 0.0062, 0.8582], ["O", 0.5216, 0.763, 0.6855], ["O", 0.6507, 0.3196, 0.6439], ["Si", 0.8464, 0.3423, 0.7962], ["O", 0.2401, 0.679, 0.9056], ["O", 0.6633, 0.8677, 0.9625], ["O", 0.3137, 0.6725, 0.6452], ["O", 0.1497, 0.1038, 0.9147], ["O", 0.9716, 0.955, 0.7365], ["O", 0.154, 0.3584, 0.6454], ["Ti", 0.6685, 0.1229, 0.8795], ["O", 0.1484, 0.4449, 0.7477], ["O", 0.2704, 0.9831, 0.7368], ["O", 0.8873, 0.8054, 0.9142]]}, "structure_after_r2scan": {"lattice_angstrom": [[9.228, 5.328, 0.0], [-9.228, 5.328, 0.0], [0.0, 0.0, 45.006]], "sites_fractional": [["Si", 0.9946, 0.4962, 0.6084], ["Si", 0.1676, 0.8349, 0.6063], ["Si", 0.9953, 0.9948, 0.6113], ["Si", 0.1661, 0.3366, 0.6096], ["Si", 0.3304, 0.666, 0.6092], ["Si", 0.335, 0.1679, 0.6086], ["Si", 0.5041, 0.5083, 0.6093], ["Si", 0.6708, 0.829, 0.6101], ["Si", 0.5016, 0.0019, 0.6084], ["Si", 0.6644, 0.3313, 0.6071], ["Si", 0.835, 0.6629, 0.6072], ["Si", 0.8351, 0.1669, 0.6093], ["C", 0.1636, 0.6642, 0.595], ["C", 0.335, 0.0015, 0.5939], ["C", 0.1648, 0.1656, 0.5975], ["C", 0.3334, 0.5011, 0.5955], ["C", 0.5013, 0.8326, 0.5968], ["C", 0.4993, 0.3368, 0.595], ["C", 0.6707, 0.6669, 0.5939], ["C", 0.8329, 0.9993, 0.596], ["C", 0.6687, 0.1662, 0.5945], ["C", 0.8311, 0.4959, 0.5937], ["C", 0.9995, 0.8335, 0.5947], ["C", 0.9996, 0.3335, 0.5947], ["Si", 0.1658, 0.6654, 0.5529], ["Si", 0.3339, 0.0006, 0.5525], ["Si", 0.166, 0.1661, 0.5539], ["Si", 0.3333, 0.5, 0.5533], ["Si", 0.5005, 0.8332, 0.5537], ["Si", 0.4998, 0.3345, 0.553], ["Si", 0.6674, 0.6667, 0.5527], ["Si", 0.8332, 0.9996, 0.5536], ["Si", 0.6674, 0.1664, 0.5528], ["Si", 0.8327, 0.4988, 0.5523], ["Si", 0.9994, 0.8339, 0.5529], ["Si", 0.9998, 0.3334, 0.553], ["C", 0.1667, 0.5, 0.5391], ["C", 0.3333, 0.8333, 0.5391], ["C", 0.1667, 1.0, 0.5391], ["C", 0.3333, 0.3333, 0.5391], ["C", 0.5, 0.6667, 0.5391], ["C", 0.5, 0.1667, 0.5391], ["C", 0.6667, 0.5, 0.5391], ["C", 0.8333, 0.8333, 0.5391], ["C", 0.6667, 1.0, 0.5391], ["C", 0.8333, 0.3333, 0.5391], ["C", 0.0, 0.6667, 0.5391], ["C", 0.0, 0.1667, 0.5391], ["Si", 0.1667, 0.5, 0.497], ["Si", 0.3333, 0.8333, 0.497], ["Si", 0.1667, 1.0, 0.497], ["Si", 0.3333, 0.3333, 0.497], ["Si", 0.5, 0.6667, 0.497], ["Si", 0.5, 0.1667, 0.497], ["Si", 0.6667, 0.5, 0.497], ["Si", 0.8333, 0.8333, 0.497], ["Si", 0.6667, 1.0, 0.497], ["Si", 0.8333, 0.3333, 0.497], ["Si", 0.0, 0.6667, 0.497], ["Si", 0.0, 0.1667, 0.497], ["C", 0.1667, 0.6667, 0.483], ["C", 0.3333, 0.0, 0.483], ["C", 0.1667, 0.1667, 0.483], ["C", 0.3333, 0.5, 0.483], ["C", 0.5, 0.8333, 0.483], ["C", 0.5, 0.3333, 0.483], ["C", 0.6667, 0.6667, 0.483], ["C", 0.8333, 0.0, 0.483], ["C", 0.6667, 0.1667, 0.483], ["C", 0.8333, 0.5, 0.483], ["C", 0.0, 0.8333, 0.483], ["C", 0.0, 0.3333, 0.483], ["Si", 0.1667, 0.6667, 0.4411], ["Si", 0.3333, 0.0, 0.4411], ["Si", 0.1667, 0.1667, 0.4411], ["Si", 0.3333, 0.5, 0.4411], ["Si", 0.5, 0.8333, 0.4411], ["Si", 0.5, 0.3333, 0.4411], ["Si", 0.6667, 0.6667, 0.4411], ["Si", 0.8333, 0.0, 0.4411], ["Si", 0.6667, 0.1667, 0.4411], ["Si", 0.8333, 0.5, 0.4411], ["Si", 0.0, 0.8333, 0.4411], ["Si", 0.0, 0.3333, 0.4411], ["C", 1.0, 0.5, 0.4272], ["C", 0.1667, 0.8333, 0.4272], ["C", 0.0, 0.0, 0.4272], ["C", 0.1667, 0.3333, 0.4272], ["C", 0.3333, 0.6667, 0.4272], ["C", 0.3333, 0.1667, 0.4272], ["C", 0.5, 0.5, 0.4272], ["C", 0.6667, 0.8333, 0.4272], ["C", 0.5, 1.0, 0.4272], ["C", 0.6667, 0.3333, 0.4272], ["C", 0.8333, 0.6667, 0.4272], ["C", 0.8333, 0.1667, 0.4272], ["Si", 1.0, 0.5, 0.3851], ["Si", 0.1667, 0.8333, 0.3851], ["Si", 0.0, 0.0, 0.3851], ["Si", 0.1667, 0.3333, 0.3851], ["Si", 0.3333, 0.6667, 0.3851], ["Si", 0.3333, 0.1667, 0.3851], ["Si", 0.5, 0.5, 0.3851], ["Si", 0.6667, 0.8333, 0.3851], ["Si", 0.5, 1.0, 0.3851], ["Si", 0.6667, 0.3333, 0.3851], ["Si", 0.8333, 0.6667, 0.3851], ["Si", 0.8333, 0.1667, 0.3851], ["C", 0.1667, 0.6667, 0.3711], ["C", 0.3333, 0.0, 0.3711], ["C", 0.1667, 0.1667, 0.3711], ["C", 0.3333, 0.5, 0.3711], ["C", 0.5, 0.8333, 0.3711], ["C", 0.5, 0.3333, 0.3711], ["C", 0.6667, 0.6667, 0.3711], ["C", 0.8333, 0.0, 0.3711], ["C", 0.6667, 0.1667, 0.3711], ["C", 0.8333, 0.5, 0.3711], ["C", 0.0, 0.8333, 0.3711], ["C", 0.0, 0.3333, 0.3711], ["H", 0.1667, 0.6667, 0.3473], ["H", 0.3333, 0.0, 0.3473], ["H", 0.1667, 0.1667, 0.3473], ["H", 0.3333, 0.5, 0.3473], ["H", 0.5, 0.8333, 0.3473], ["H", 0.5, 0.3333, 0.3473], ["H", 0.6667, 0.6667, 0.3473], ["H", 0.8333, 0.0, 0.3473], ["H", 0.6667, 0.1667, 0.3473], ["H", 0.8333, 0.5, 0.3473], ["H", 0.0, 0.8333, 0.3473], ["H", 0.0, 0.3333, 0.3473], ["Si", 0.0021, 0.499, 0.0009], ["Si", 0.1653, 0.8302, 0.9991], ["Si", 0.9966, 0.9992, 0.0003], ["Si", 0.1657, 0.3306, 0.9993], ["Si", 0.3309, 0.6663, 0.0005], ["Si", 0.3372, 0.1747, 0.9983], ["Si", 0.5021, 0.502, 0.0008], ["Si", 0.6657, 0.8365, 0.9999], ["Si", 0.499, 0.9998, 0.0008], ["Si", 0.6665, 0.3321, 0.0012], ["Si", 0.8349, 0.6658, 0.001], ["Si", 0.8299, 0.1642, 0.0002], ["C", 0.1662, 0.667, 0.0151], ["C", 0.332, 0.0023, 0.0118], ["C", 0.1669, 0.1654, 0.0133], ["C", 0.333, 0.4992, 0.0133], ["C", 0.4982, 0.8324, 0.0144], ["C", 0.5014, 0.3355, 0.0147], ["C", 0.6683, 0.67, 0.0133], ["C", 0.8322, 1.0, 0.0146], ["C", 0.6657, 0.1663, 0.0148], ["C", 0.8342, 0.499, 0.0142], ["C", 0.0007, 0.8336, 0.0135], ["C", 0.9988, 0.3302, 0.0133], ["Si", 0.1666, 0.667, 0.0563], ["Si", 0.3328, 0.0005, 0.0551], ["Si", 0.1669, 0.1663, 0.0555], ["Si", 0.333, 0.4996, 0.0556], ["Si", 0.4996, 0.8329, 0.056], ["Si", 0.4998, 0.3333, 0.0562], ["Si", 0.6669, 0.6676, 0.0558], ["Si", 0.833, 1.0, 0.0561], ["Si", 0.6666, 0.1666, 0.0562], ["Si", 0.8336, 0.4996, 0.0561], ["Si", 0.0005, 0.8334, 0.0557], ["Si", 0.9996, 0.3322, 0.0556], ["C", 0.1667, 0.5, 0.0698], ["C", 0.3333, 0.8333, 0.0698], ["C", 0.1667, 1.0, 0.0698], ["C", 0.3333, 0.3333, 0.0698], ["C", 0.5, 0.6667, 0.0698], ["C", 0.5, 0.1667, 0.0698], ["C", 0.6667, 0.5, 0.0698], ["C", 0.8333, 0.8333, 0.0698], ["C", 0.6667, 1.0, 0.0698], ["C", 0.8333, 0.3333, 0.0698], ["C", 0.0, 0.6667, 0.0698], ["C", 0.0, 0.1667, 0.0698], ["Si", 0.1667, 0.5, 0.1119], ["Si", 0.3333, 0.8333, 0.1119], ["Si", 0.1667, 1.0, 0.1119], ["Si", 0.3333, 0.3333, 0.1119], ["Si", 0.5, 0.6667, 0.1119], ["Si", 0.5, 0.1667, 0.1119], ["Si", 0.6667, 0.5, 0.1119], ["Si", 0.8333, 0.8333, 0.1119], ["Si", 0.6667, 1.0, 0.1119], ["Si", 0.8333, 0.3333, 0.1119], ["Si", 0.0, 0.6667, 0.1119], ["Si", 0.0, 0.1667, 0.1119], ["C", 0.1667, 0.6667, 0.1259], ["C", 0.3333, 0.0, 0.1259], ["C", 0.1667, 0.1667, 0.1259], ["C", 0.3333, 0.5, 0.1259], ["C", 0.5, 0.8333, 0.1259], ["C", 0.5, 0.3333, 0.1259], ["C", 0.6667, 0.6667, 0.1259], ["C", 0.8333, 0.0, 0.1259], ["C", 0.6667, 0.1667, 0.1259], ["C", 0.8333, 0.5, 0.1259], ["C", 0.0, 0.8333, 0.1259], ["C", 0.0, 0.3333, 0.1259], ["Si", 0.1667, 0.6667, 0.1678], ["Si", 0.3333, 0.0, 0.1678], ["Si", 0.1667, 0.1667, 0.1678], ["Si", 0.3333, 0.5, 0.1678], ["Si", 0.5, 0.8333, 0.1678], ["Si", 0.5, 0.3333, 0.1678], ["Si", 0.6667, 0.6667, 0.1678], ["Si", 0.8333, 0.0, 0.1678], ["Si", 0.6667, 0.1667, 0.1678], ["Si", 0.8333, 0.5, 0.1678], ["Si", 0.0, 0.8333, 0.1678], ["Si", 0.0, 0.3333, 0.1678], ["C", 1.0, 0.5, 0.1817], ["C", 0.1667, 0.8333, 0.1817], ["C", 0.0, 0.0, 0.1817], ["C", 0.1667, 0.3333, 0.1817], ["C", 0.3333, 0.6667, 0.1817], ["C", 0.3333, 0.1667, 0.1817], ["C", 0.5, 0.5, 0.1817], ["C", 0.6667, 0.8333, 0.1817], ["C", 0.5, 1.0, 0.1817], ["C", 0.6667, 0.3333, 0.1817], ["C", 0.8333, 0.6667, 0.1817], ["C", 0.8333, 0.1667, 0.1817], ["Si", 1.0, 0.5, 0.2238], ["Si", 0.1667, 0.8333, 0.2238], ["Si", 0.0, 0.0, 0.2238], ["Si", 0.1667, 0.3333, 0.2238], ["Si", 0.3333, 0.6667, 0.2238], ["Si", 0.3333, 0.1667, 0.2238], ["Si", 0.5, 0.5, 0.2238], ["Si", 0.6667, 0.8333, 0.2238], ["Si", 0.5, 1.0, 0.2238], ["Si", 0.6667, 0.3333, 0.2238], ["Si", 0.8333, 0.6667, 0.2238], ["Si", 0.8333, 0.1667, 0.2238], ["C", 0.1667, 0.6667, 0.2378], ["C", 0.3333, 0.0, 0.2378], ["C", 0.1667, 0.1667, 0.2378], ["C", 0.3333, 0.5, 0.2378], ["C", 0.5, 0.8333, 0.2378], ["C", 0.5, 0.3333, 0.2378], ["C", 0.6667, 0.6667, 0.2378], ["C", 0.8333, 0.0, 0.2378], ["C", 0.6667, 0.1667, 0.2378], ["C", 0.8333, 0.5, 0.2378], ["C", 0.0, 0.8333, 0.2378], ["C", 0.0, 0.3333, 0.2378], ["H", 0.1667, 0.6667, 0.2616], ["H", 0.3333, 0.0, 0.2616], ["H", 0.1667, 0.1667, 0.2616], ["H", 0.3333, 0.5, 0.2616], ["H", 0.5, 0.8333, 0.2616], ["H", 0.5, 0.3333, 0.2616], ["H", 0.6667, 0.6667, 0.2616], ["H", 0.8333, 0.0, 0.2616], ["H", 0.6667, 0.1667, 0.2616], ["H", 0.8333, 0.5, 0.2616], ["H", 0.0, 0.8333, 0.2616], ["H", 0.0, 0.3333, 0.2616], ["O", 0.1824, 0.0968, 0.7837], ["Ti", 0.0325, 0.6289, 0.7865], ["Si", 0.3577, 0.7057, 0.6795], ["O", 0.9659, 0.5952, 0.9167], ["Ti", 0.2987, 0.313, 0.7669], ["O", 0.7528, 0.0415, 0.85], ["O", 0.6583, 0.3296, 0.9647], ["O", 0.7738, 0.4801, 0.6909], ["O", 0.5205, 0.5792, 0.8635], ["O", 0.2842, 0.0154, 0.8306], ["O", 0.6459, 0.0051, 0.9151], ["O", 0.7353, 0.9976, 0.7796], ["O", 0.9701, 0.7723, 0.7873], ["O", 0.707, 0.5106, 0.9165], ["O", 0.3613, 0.1702, 0.645], ["O", 0.217, 0.8263, 0.7817], ["Ti", 0.3601, 0.4114, 0.8759], ["O", 0.9554, 0.3678, 0.7036], ["Ti", 0.5507, 0.3828, 0.9422], ["O", 0.3206, 0.2695, 0.8504], ["O", 0.98, 0.9946, 0.9643], ["O", 0.4897, 0.1711, 0.6933], ["O", 0.3413, 0.7284, 0.7463], ["Ti", 0.2443, 0.2689, 0.932], ["Si", 0.1355, 0.4151, 0.8174], ["O", 0.7766, 0.7332, 0.691], ["O", 0.3156, 0.665, 0.9644], ["Si", 0.3414, 0.8731, 0.7566], ["Si", 0.1678, 0.8278, 0.6768], ["O", 0.0396, 0.1604, 0.6913], ["O", 0.9611, 0.3007, 0.8177], ["Si", 0.3833, 0.9442, 0.8397], ["O", 0.9996, 0.536, 0.8619], ["O", 0.7885, 0.9745, 0.7089], ["Ti", 0.1981, 0.1248, 0.8265], ["O", 0.8915, 0.0267, 0.8931], ["Si", 0.6078, 0.0275, 0.7903], ["O", 0.7786, 0.807, 0.8521], ["Ti", 0.1885, 0.6122, 0.869], ["O", 0.7536, 0.2898, 0.8845], ["Si", 0.7059, 0.5679, 0.708], ["O", 0.0158, 0.0495, 0.8406], ["O", 0.4682, 0.3563, 0.7786], ["O", 0.5149, 0.0002, 0.9645], ["Ti", 0.7885, 0.9253, 0.7468], ["O", 0.3591, 0.2138, 0.9619], ["Ti", 0.3118, 0.1051, 0.7098], ["O", 0.4901, 0.0389, 0.8667], ["Ti", 0.0972, 0.9185, 0.7658], ["O", 0.9687, 0.4829, 0.6458], ["O", 0.6535, 0.7446, 0.7527], ["Ti", 0.9678, 0.9754, 0.924], ["O", 0.9766, 0.9752, 0.6475], ["O", 0.8665, 0.4748, 0.8002], ["O", 0.5157, 0.5028, 0.964], ["O", 0.2682, 0.5625, 0.7006], ["Si", 0.2966, 0.5655, 0.7361], ["O", 0.6864, 0.8104, 0.6455], ["O", 0.1589, 0.8085, 0.9625], ["O", 0.153, 0.5588, 0.8011], ["Ti", 0.8343, 0.4834, 0.8822], ["Si", 0.9893, 0.4106, 0.7379], ["O", 0.0176, 0.5023, 0.9649], ["Si", 0.8984, 0.5621, 0.6663], ["O", 0.5055, 0.0287, 0.6448], ["O", 0.174, 0.8418, 0.6419], ["O", 0.1493, 0.9636, 0.6892], ["O", 0.3114, 0.8268, 0.6886], ["Si", 0.6058, 0.6722, 0.671], ["O", 0.803, 0.1414, 0.9638], ["Ti", 0.1612, 0.6534, 0.9438], ["O", 0.8361, 0.6599, 0.9649], ["Si", 0.6716, 0.6369, 0.8449], ["O", 0.4261, 0.3395, 0.9093], ["O", 0.2201, 0.3779, 0.9035], ["O", 0.5179, 0.5422, 0.6446], ["O", 0.7463, 0.5443, 0.8562], ["O", 0.2091, 0.3286, 0.8023], ["Si", 0.8562, 0.6433, 0.9306], ["O", 0.6808, 0.1919, 0.8028], ["O", 0.874, 0.2934, 0.761], ["O", 0.2805, 0.2269, 0.7292], ["Si", 0.5081, 0.1735, 0.6577], ["O", 0.5052, 0.0016, 0.7611], ["Si", 0.6559, 0.0011, 0.9504], ["O", 0.4853, 0.929, 0.8146], ["O", 0.0167, 0.5709, 0.7479], ["O", 0.0293, 0.6804, 0.6869], ["O", 0.218, 0.4678, 0.8499], ["O", 0.7158, 0.5445, 0.7434], ["Ti", 0.0012, 0.2853, 0.6714], ["O", 0.2736, 0.7808, 0.8498], ["O", 0.8513, 0.1787, 0.646], ["O", 0.1665, 0.3192, 0.9631], ["Ti", 0.598, 0.5675, 0.7702], ["O", 0.6416, 0.616, 0.8091], ["O", 0.4025, 0.5181, 0.7531], ["Ti", 0.9399, 0.9663, 0.6884], ["O", 0.5481, 0.5289, 0.6966], ["O", 0.8464, 0.6435, 0.643], ["Si", 0.8603, 0.9789, 0.8583], ["O", 0.5212, 0.752, 0.6863], ["O", 0.6491, 0.3143, 0.6438], ["Si", 0.8453, 0.3144, 0.796], ["O", 0.237, 0.6562, 0.9066], ["O", 0.6621, 0.859, 0.9633], ["O", 0.3147, 0.6644, 0.6453], ["O", 0.1534, 0.0905, 0.9153], ["O", 0.9708, 0.9336, 0.7383], ["O", 0.1536, 0.3504, 0.6456], ["Ti", 0.6701, 0.0956, 0.8794], ["O", 0.1459, 0.4215, 0.7465], ["O", 0.2699, 0.9562, 0.7372], ["O", 0.8983, 0.7916, 0.9135]]}, "definitions": "The barrier for holes is the channel's valence edge less the insulator's, and that for electrons is the insulator's conduction edge less the channel's. By our own rule, the glass's valence edge passes over one filled level for every 20 anions, which in oxides usually puts it 0.2 to 0.7 eV under the highest, and with nitrogen can put it further. Its conduction edge passes over up to as many empty levels that are spread over fewer than ten atoms.", "notes_on_the_results": {"known_limit": "Against 12 measured cases on GaN and SiC, ten of this method's conduction edges were within about 0.8 eV, as often high as low. MgO's was about 3 eV too low, and that of an oxide of Al and Ti 1.5 eV too high. So a change in the barrier for electrons between insulators was no better than predicting none. "}, "run_times": ["r²SCAN and HSE06 on the channel's crystal (8 atoms): 8 s on 16 vCPUs (Intel Xeon).", "melt, quench and vibrations of the glass with PET-MAD, 6 runs (108 atoms): 1,523 to 1,794 s each on 4 vCPUs (AMD EPYC).", "r²SCAN relaxation of the glass in the DFT code, 6 runs (108 atoms): 120 to 545 s each on 16 vCPUs (AMD EPYC, Intel Xeon).", "levels of the glass in the DFT code, once with HSE06 and twice with dielectric-dependent PBE0, 6 runs (108 atoms): 301 to 599 s each on 16 vCPUs (AMD EPYC, Intel Xeon).", "melt and quench of the insulator on the channel with PET-MAD, 10 runs (282 atoms): 758 to 1,489 s each on 16 vCPUs (AMD EPYC, Intel Xeon).", "r²SCAN relaxation of the stack in the DFT code, 10 runs (378 atoms): 157 to 323 s each on 16 vCPUs (AMD EPYC, Intel Xeon)."]}